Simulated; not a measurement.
{"formula": "KMgUCl6", "space_group": "P-31c", "property": "relaxed structure and formation energy", "method": {"name": "r²SCAN+U (U = 1 eV on uranium)", "program": "dft", "known_error": "On oxides and halides of Ce and uranium in our tests, it missed measured formation enthalpies by 0.04 eV per atom on average."}, "notes": ["A learned potential took the relaxation's first steps, and DFT finished it. No distortion of lower symmetry was looked for, except any that an order of spins or orbitals brings, so the crystal may be unstable against one.", "The values with spin–orbit coupling rest on a further run, with no atom moved and the spins started along c. All the others leave it out.", "The hull is built from a list of measured and predicted phases of these elements, in the same method. Most of those were relaxed by a learned potential and then loosely by DFT, which in a few left the potential's cell as it was.", "The energies of the metals with a U, and of O₂, F₂ and Cl₂, each have a shift that is fitted to measured formation enthalpies.", "The formation energy is relative to bcc K, hcp Mg, uranium's fitted energy and Cl₂'s fitted energy.", "Our list of phases has no other structure of this formula, so none was compared.", "The moments on uranium are the spins alone, without the orbital moment, which opposes the spin and is usually as large or larger. The real moments on uranium, and their order, may be quite different, or they may vanish.", "Uranium has no stable isotope, so this crystal is radioactive.", "The formation energy isn't corrected for spin–orbit coupling.", "In our tests on UO₂, CeO₂ and CeF₃, the gap in r²SCAN+U was about 1 to 3 eV too narrow (against the measured gaps in Chen and Kaltsoyannis, J. Phys. Chem. C 126, 11426, 2022; Lukens et al., Chemical Science, 2023; and Itoh et al., Journal of Luminescence, 2009).", "With spin–orbit coupling a gap in r²SCAN+U is usually too narrow, so it needn't be nearer the real one than the gap without.", "r²SCAN+U can choose the wrong magnetic order, or give one to a crystal that really has none."], "caution": "Some of these results are doubtful; see the notes after them.", "structure": {"cell": {"a": 6.92, "c": 13.334}, "sites": [["K", "2b", 0, 0, 0], ["Mg", "2c", "1/3", "2/3", 0.25], ["U", "2d", "2/3", "1/3", 0.25], ["Cl", "12i", 0.0279, 0.3806, 0.1396]], "relaxed_in": "r²SCAN+U (U = 1 eV on uranium)", "before_relaxation": {"source": "a calculated one from the Alexandria database", "space_group": "P-31c", "cell": {"a": 6.946, "c": 13.707}, "sites": [["K", "2b", 0, 0, 0], ["Mg", "2c", "1/3", "2/3", 0.25], ["U", "2d", "2/3", "1/3", 0.25], ["Cl", "12i", 0.0246, 0.3814, 0.1421]]}}, "values": {"formation_energy_eV_per_atom": -2.215, "energy_above_hull_meV_per_atom": 39, "band_gap_eV": 2.56, "gap_is_direct": true, "least_direct_gap_eV": 2.56, "density_g_per_cm3": 3.09, "volume_Å3_per_atom": 30.72, "magnetic_order": "ferromagnetic", "kind_of_order_is_decided_in_this_method": false, "net_moment_μB_per_formula_unit": 3.0, "band_gap_with_spin_orbit_eV": 2.27, "dimensions_of_bonding": 3, "is_polar": false, "nearest_neighbours_Å": {"Mg–Cl": 2.52, "U–Cl": 2.78, "K–Cl": 3.15}, "neighbours": {"K": "6 Cl at 3.15 Å [KCl₆ octahedron]", "Mg": "6 Cl at 2.52 Å [MgCl₆ octahedron, angles 87 to 94°]", "U": "6 Cl at 2.78 Å [UCl₆ octahedron, angles 77 to 95°]", "Cl": "1 Mg at 2.52 Å, 1 U at 2.78 Å and 1 K at 3.15 Å"}, "shortest_distances_of_other_pairs_Å": {"Mg–U": 4.0}, "lowest_mixture_of_other_formulas": [{"formula": "KUCl4", "space_group": "Pnma", "share_of_atoms": 0.667, "formation_energy_eV_per_atom": -2.308, "structure_is_from": "our own calculations"}, {"formula": "MgCl2", "space_group": "R-3m", "share_of_atoms": 0.333, "formation_energy_eV_per_atom": -2.148, "structure_is_from": "the Materials Project"}], "energy_above_that_mixture_meV_per_atom": 39}, "notes_on_the_results": {"notes": ["The lowest orders that were compared lie within 1 meV per magnetic atom of each other, so in this method the crystal would order only below about 10 K, if at all, unless other pairs of spins couple more strongly.", "Through its 6 Cl, Mg shares edges with 3 U. Through its 6 Cl, U shares edges with 3 Mg. That count leaves out K.", "The magnetic order is undecided, since the lowest states are too close to rank with confidence.", "Occupations of the f shells' natural orbitals, out of 1 for each spin, with U = 1 eV on uranium: U, majority 1.00 × 2, 0.99, 0.05, 0.04 × 2, 0.00 and minority 0.04, 0.03 × 2, 0.01 × 3, 0.00. These 5f orbitals are found without spin–orbit coupling, which would mix them, so the real states are combinations of them.", "The electrons with a U may settle in several states, and this is the lowest that a search found in this cell.", "The band gap is direct, at a point near k = (0.67, −0.33, 0.11). Both edges of the gap belong to the majority spin. Here k is in the reciprocal axes of the conventional cell."]}, "run_times": {"relaxation_and_ground_state": ["The learned potential PET-OMat, first guess at the structure, which DFT may not use (18 atoms): 10 s on 4 vCPUs (AMD EPYC).", "r²SCAN+U single point, 8 runs (18 atoms): from 21 s (12 k-points, spin-polarised, light settings) to 9.5 min (32 k-points, spin-polarised) on 4 vCPUs (Intel Xeon), summing to 14 min.", "r²SCAN+U single point, 9 runs (spin-polarised): from 20 s (36 atoms, 16 k-points, light settings) to 5.2 min (18 atoms, 32 k-points) on 16 vCPUs (Intel Xeon), summing to 17 min.", "r²SCAN+U search for the lowest filling of the orbitals, 2 runs (18 atoms, 12 k-points, spin-polarised, light settings): 26 s to 8.5 min each on 4 vCPUs (Intel Xeon).", "r²SCAN+U relaxation (18 atoms, 32 k-points, spin-polarised, 7 steps): 1.9 min on 16 vCPUs (Intel Xeon).", "r²SCAN+U single point with band energies, 3 runs (18 atoms, spin-polarised): from 30 s (12 k-points, bands at 12 k-points) to 64 s (75 k-points, bands at 24 k-points) on 16 vCPUs (Intel Xeon), summing to 2.1 min.", "r²SCAN+U+SOC single point with band energies, 2 runs (18 atoms, 12 k-points): 83 s (bands at 12 k-points) and 14 min (with a search for the band edges over many further k-points) on 16 vCPUs.", "Together these used 11 vCPU-hours."]}}